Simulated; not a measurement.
{"formula": "Na2BaCeSe4", "space_group": "P2/m", "property": "band gap", "method": {"name": "HSE06, without phonons or spin–orbit coupling, but for the values that name the coupling", "program": "dft", "known_error": "In our three tests on gaps that end in an empty f level, HSE06 without spin–orbit coupling lay 0 to 1.1 eV above the measured optical gap."}, "notes": ["The change that spin–orbit coupling makes to the gap is from HSE06 made self-consistent with it.", "Coordinates of k are in the reciprocal axes of the conventional cell.", "The remaining notes are on the crystal's structure and ground state.", "r²SCAN leaves the 4f electron of trivalent Ce at the Fermi level, which can make an insulator a metal. A partly filled 4f shell has several states in r²SCAN, and a calculation can end in one that is up to 0.1 eV per atom above the lowest."], "caution": "The crystal's structure or ground state is in some doubt; see the notes after the results.", "structure": {"cell": {"a": 7.253, "b": 4.373, "c": 7.756, "beta": 110.69}, "sites": [["Na", "1a", 0, 0, 0], ["Na", "1f", 0, 0.5, 0.5], ["Ba", "1e", 0.5, 0.5, 0], ["Ce", "1g", 0.5, 0, 0.5], ["Se", "2m", 0.2571, 0, 0.7139], ["Se", "2n", 0.2615, 0.5, 0.2772]], "relaxed_in": "r²SCAN+rVV10", "starting_structure": "a calculated one from the Alexandria database"}, "values": {"band_gap_eV": 1.55, "gap_type": "indirect", "valence_top_at": "zone-boundary point k = (0.5, 0, −0.5)", "conduction_bottom_at": "zone-boundary point k = (0, 0.5, 0.5)", "least_direct_gap_eV": 1.68, "least_direct_gap_at": "zone-boundary point k = (0.5, 0.5, 0)", "band_gap_with_spin_orbit_eV": 1.44, "conduction_bottom_with_spin_orbit_at": "zone-boundary point k = (0, 0.5, 0)", "least_direct_gap_with_spin_orbit_eV": 1.58}, "ground_state": {"method": "r²SCAN+rVV10", "program": "dft", "energy_above_hull_meV_per_atom": 62, "band_gap_eV": 0.79, "magnetic_order": "none"}, "notes_on_the_results": {"notes": ["The remaining notes are on the crystal's structure and ground state.", "Its Ce comes out tetravalent, with no moment, which is doubtful in a compound without N, O, F or Cl: in our tests Ce was trivalent in all 30 such compounds that had a gap and a measured structure, though most of their formulas ask for that. So the real crystal, if it exists, may have moments on Ce, and then a narrower gap or none, whatever the method's usual error."]}, "run_times": {"this_property": ["HSE06 single point with band energies, 2 runs (8 atoms): 51 s (30 k-points, bands at 7 k-points) and 2.8 min (72 k-points, bands at 5 k-points) on 16 vCPUs.", "r²SCAN+SOC single point with band energies (8 atoms, 54 k-points, with a search for the band edges over many further k-points): 11 s on 16 vCPUs (Intel Xeon).", "HSE06+SOC single point with band energies (8 atoms, 30 k-points, bands at 3 k-points): 5.6 min on 16 vCPUs (Intel Xeon).", "r²SCAN single point, 2 runs (8 atoms): 9 s (48 k-points) and 13 s (168 k-points) on 4 vCPUs (Intel Xeon).", "r²SCAN single point with band energies (8 atoms, 96 k-points, bands at 181 k-points): 7 s on 16 vCPUs (Intel Xeon).", "r²SCAN single point with band energies (8 atoms, 96 k-points, bands at 23 k-points): 13 s on 4 vCPUs (Intel Xeon).", "Together these used 2.6 vCPU-hours."]}}